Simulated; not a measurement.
{"formula": "Cs2CrH4F10", "space_group": "P2_1/c", "property": "electric field gradients and quadrupole couplings", "method": {"name": "r²SCAN+U (U = 1 eV on Cr)", "program": "dft", "known_error": "In our tests on 74 crystals, none a known magnet or with a U, 83 quadrupole couplings lay typically 10% from the measured ones, but small ones can be far off, and in four salts with nearly degenerate d orbitals Fe's Mössbauer splittings were mostly 1.6 to 3 times too large."}, "notes": ["The gradients are for atoms at rest. Vzz is the tensor's principal value of largest size. A coupling is the size of eQVzz/h, for the isotope's tabulated quadrupole moment Q (Stone, IAEA, INDC(NDS)-0833, 2021). A site's number counts its element's sites in the structure's order.", "The gradients are those of the magnetic state, whose order, uneven filling of the orbitals or slight distortion can give a site a gradient or an asymmetry that the structure's symmetry forbids. Where it makes a site's atoms differ, the largest is given. An NQR line leaves out the hyperfine field of that order, which would split it.", "Our tests had no ²H.", "The remaining notes are on the crystal's structure and ground state.", "In our tests on five chlorides and bromides, the gap in r²SCAN with a U was up to 1.5 eV too narrow. We have tested no fluoride, whose gap may be several eV too narrow.", "r²SCAN+U can choose the wrong magnetic order, or give one to a crystal that really has none."], "caution": "The crystal's structure or ground state is in some doubt; see the notes after the results.", "values": {"sites": {"Cs": {"Vzz_1e21_V_per_m2": 3.07, "asymmetry": 0.15, "isotope": "133Cs", "quadrupole_coupling_size_MHz": 0.255, "highest_NQR_line_MHz": 0.054}, "Cr": {"Vzz_1e21_V_per_m2": -10.2, "asymmetry": 0.37, "Vzz_axis": "towards a neighbouring F", "isotope": "53Cr", "quadrupole_coupling_size_MHz": 37.1, "highest_NQR_line_MHz": 19.0}, "H1": {"Vzz_1e21_V_per_m2": 3.34, "asymmetry": 0.01, "isotope": "2H", "quadrupole_coupling_size_MHz": 0.231, "highest_NQR_line_MHz": 0.174}, "H2": {"Vzz_1e21_V_per_m2": 2.83, "asymmetry": 0.01, "isotope": "2H", "quadrupole_coupling_size_MHz": 0.195, "highest_NQR_line_MHz": 0.147}, "F1": {"Vzz_1e21_V_per_m2": 10.5, "asymmetry": 0.52}, "F2": {"Vzz_1e21_V_per_m2": 10.1, "asymmetry": 0.4}, "F3": {"Vzz_1e21_V_per_m2": 8.7, "asymmetry": 0.76}, "F4": {"Vzz_1e21_V_per_m2": 21.1, "asymmetry": 0.02}, "F5": {"Vzz_1e21_V_per_m2": 19.6, "asymmetry": 0.01}}}, "structure": {"cell": {"a": 7.648, "b": 6.957, "c": 10.368, "beta": 115.69}, "sites": [["Cs", "4e", 0.3632, 0.2193, 0.8347], ["Cr", "2a", 0, 0, 0], ["H", "4e", 0.1755, 0.6, 1.0022], ["H", "4e", 0.2221, 0.6996, 0.7661], ["F", "4e", 0.02, 0.7446, 0.4454], ["F", "4e", 0.047, 0.5876, 0.6834], ["F", "4e", 0.2564, 0.0314, 0.0605], ["F", "4e", 0.2779, 0.5072, 0.0378], ["F", "4e", 0.3436, 0.7335, 0.3195]], "relaxed_in": "r²SCAN+U (U = 1 eV on Cr)", "starting_structure": "a calculated one from the Materials Project"}, "ground_state": {"method": "r²SCAN+U", "program": "dft", "energy_above_hull_meV_per_atom": 0, "magnetic_order": "ferromagnetic", "kind_of_order_is_decided_in_this_method": false}, "notes_on_the_results": {"notes": ["By Löwdin's projections, Cr's d orbitals hold 3.93 electrons, and dxy + dx²−y² − (dxz + dyz)/2 − dz² is −0.55, with z along the axis of Vzz. These counts move charge from anions to cations, so they compare only between sites with like neighbours, and to about 0.03 electron. A positive imbalance makes Vzz more positive, but uneven p orbitals, which aren't counted, often outweigh it.", "The remaining notes are on the crystal's structure and ground state.", "The magnetic order is undecided, since the lowest states are too close to rank with confidence.", "The electrons with a U may settle in several states, and this is the lowest that a search found in this cell."]}, "run_times": {"this_property": ["r²SCAN+U single point with electric field gradients (34 atoms, 80 k-points, spin-polarised): 65 s on 16 vCPUs (AMD EPYC).", "r²SCAN+U single point (34 atoms, 80 k-points, spin-polarised): 80 s on 16 vCPUs (AMD EPYC).", "Together these used 39 vCPU-minutes."]}}